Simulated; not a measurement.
{"subject": "Diffusion of one Ru adatom on Ru(0001) with Pb in a quarter of its top layer", "series": ["Adatoms on Ru(0001) with Pb in a quarter of its top layer, in which the adatom changes", "Ru adatoms on Ru(0001), with a solute in a quarter of its top layer, in which the solute changes"], "method": {"PBEsol": "Plane-wave PAW in the DFT code, with a cutoff of 420 eV (the middle of a smooth one), 3 × 3 k-points centred on Γ, Gaussian smearing of 0.15 eV extrapolated to zero, and a dipole correction. Spin is collinear, with a free moment. Each site and saddle is converged to 0.03 eV/Å on DFT's own forces, and each saddle's DFT curvature along its path is negative or nearly zero, unless a doubt says otherwise. Forces had an SCF tolerance of 1e-6 eV an atom, which is looser than the default. Each energy had the default, and the program's search for lower electronic states. In a magnetic slab that search keeps the order of the slab's moments.", "r²SCAN+rVV10": "Converged in the same way at its own lattice constant (+0.2%), with a cutoff of 450 eV. Its points began at PBEsol's, and it had no search of its own for other sites or paths.", "RPBE": "Converged in the same way at its own lattice constant (+1.6%), with a cutoff of 420 eV. Its points began at PBEsol's, and it had no search of its own for other sites or paths.", "search": "The learned potential PET-MAD-S v1.6.0 and then PET-OMAD-S v1.0.0, corrected to this case's 36 PBEsol points, proposed the structures. From 13 unlike places it found 3 sites and traced 3 paths between sites, and 1 exchange with one surface atom, of which DFT followed the lowest if it came within about 0.6 eV of the hops. Every energy here is DFT's, but which sites a saddle joins, and the stability of each point in other directions, rest on that corrected potential.", "left_out": "The energies have no zero-point or thermal part, and no spin–orbit coupling. The cell is neutral, and the surface has no defects but those named."}, "known_errors": ["No measurement on a strained, capped, alloyed or partly covered metal was compared. Against 87 measured barriers on flat faces, mostly of metals, r²SCAN+rVV10's median error is 26% (0.08 eV), more often too high than too low, which misses our mark of 20%. Between cases that share an adatom or a substrate and differ by over 0.1 eV, it has the right order in 169 of 186 pairs, with a mean error of 47% of the mean difference. The measurements have errors too, and those of different laboratories sometimes differ severalfold. On the 67 that all three have, the median errors are 25% in r²SCAN+rVV10, 26% in PBEsol and 19% in RPBE.", "Against 26 measured adsorption energies of metal atoms, nearly all on metals, r²SCAN+rVV10's median error is 26% (0.53 eV; always guessing the measured median gives 15%), and it binds too strongly in 21. That misses our mark of 10%.", "A harder search from other starts, begun on another potential, was made for 24 random cases of this sort. It changed none of 31 barriers by over 0.03 eV, and 2 more had a value in only one of the searches. Rearranged structures are only met by chance, and it met one over 0.1 eV below the usual search's lowest in 1 of those cases. In one its lowest site was 1.6 eV (20%) higher.", "In 15 random cases on flat metals, two more layers with a finer k-mesh and more vacuum changed barriers by a mean of 0.01 eV (2% of their mean size) and at most 0.03 eV, and adsorption energies by a mean of 0.04 eV (1% or less of their mean size) and at most 0.14 eV. In 1 case the larger cell gave no barrier. In one more the two cells' lowest sites were unlike structures, 2.8 eV apart.", "In 11 random cases on flat metals, a wider cell changed barriers by a mean of 0.01 eV (3% of their mean size) and at most 0.07 eV, and adsorption energies by a mean of 0.04 eV (1% of their mean size) and at most 0.11 eV. In one more the two cells' lowest sites were unlike structures, 1.1 eV apart."], "meanings": "An adsorption energy is from the clean slab and the free atom, and is negative where the atom binds. A barrier for hopping is the highest saddle on the lowest route that was found from the adatom's lowest site to a copy of it, less that site's energy. A structure counts as rearranged, and not as a site, if an atom of the slab has left its place, or if the adatom lies over 2 Å below where it would touch the slab from above (by covalent radii). In an exchange the adatom takes a surface atom's place, and that atom becomes the adatom. Its barrier also counts from the lowest site.", "doubts": ["Some of these results are doubtful; see the notes after them."], "energies_eV": {"barrier for hopping, in the easiest direction": {"PBEsol": 1.149, "r²SCAN+rVV10": 0.978, "RPBE": 1.139}, "barrier for exchange with a surface atom": {"PBEsol": 1.393, "r²SCAN+rVV10": 1.253, "RPBE": 1.289}, "adsorption energy": {"PBEsol": -5.96, "r²SCAN+rVV10": -4.759, "RPBE": -4.598}, "energy after an exchange, from the adatom's lowest site": {"PBEsol": -2.477}, "adsorption energy in the rearranged structure": {"PBEsol": -8.437}}, "agreement_between_methods": ["The barrier for hopping spans 0.171 eV among these 3 methods, or 16% of their mean size.", "The adsorption energy spans 1.362 eV among these 3 methods, or 27% of their mean size.", "Of the easiest hop and exchange, the easiest hop is lower in PBEsol, r²SCAN+rVV10 and RPBE.", "They agree on the sign of each energy that more than one of them gives."], "rates_per_second": {"about": "At 25, 100, 250 and 400 °C, for crossing one copy of that saddle from the site that its barrier counts from, by transition-state theory with no tunnelling or recrossing. Every method takes PBEsol's prefactors, which treat the adatom alone, on a held slab, as a quantum harmonic oscillator. The prefactors haven't been checked against measurements, and an error of 0.1 eV in a barrier changes a rate 49-fold at 25 °C and 5.6-fold at 400 °C.", "hopping, in the easiest direction": {"prefactor": "4.2e12, 4.2e12, 4.2e12, 4.2e12 (from vibrations of 3.4, 3.4 and 6.1 THz at the site, and 2.5 and 6.9 THz across the saddle)", "PBEsol": "1.6e-7, 1.3e-3, 3.6e1, 1.0e4", "r²SCAN+rVV10": "1.2e-4, 2.6e-1, 1.6e3, 2.0e5", "RPBE": "2.4e-7, 1.7e-3, 4.5e1, 1.2e4", "fastest_over_slowest": "7.8e2, 2.0e2, 44, 19"}, "exchange with a surface atom": {"prefactor": "4.2e12, 4.2e12, 4.2e12, 4.2e12 (assumed to be that for hopping in the easiest direction, so these rates may be tenfold off or more)", "PBEsol": "1.2e-11, 6.5e-7, 1.6e-1, 1.6e2", "r²SCAN+rVV10": "2.8e-9, 5.0e-5, 3.6e0, 1.7e3", "RPBE": "6.9e-10, 1.6e-5, 1.6e0, 9.4e2", "fastest_over_slowest": "2.3e2, 78, 22, 11"}}, "routes_in_PBEsol": {"barrier for hopping, in the easiest direction": "Routes of this height span the whole plane. On the corrected potential one of them has 4 moves, of 2.8, 0.3, 0.3 and 2.8 Å, and advances by (2.7, -4.7) Å.", "barrier for exchange with a surface atom": "On the corrected potential the Pb atom that is pushed out ends 4.0 Å from where the adatom was."}, "sites_and_saddles_in_PBEsol": {"lowest site": {"place": "an hcp hollow (above an atom of the second layer)", "nearest_neighbours_A": "2 Ru at 2.35, 1 Ru at 2.36", "height_over_the_clean_slab's_outermost_atom_A": 0.71, "most_displaced_atom_of_the_slab": "Pb, by 0.30 Å", "adatom's_Bader_charge_e": -0.18, "adatom's_Hirshfeld_moment_muB": 0.0, "change_in_the_work_function_eV": -0.23, "atoms_around_the_adatom_A": "Ru 0.00 0.00 0.00; Ru 1.51 -0.88 -1.58; Ru -0.01 1.75 -1.58; Ru -1.52 -0.88 -1.57; Pb 2.76 1.59 -0.45; Pb -2.77 1.59 -0.45; Pb -0.01 -3.20 -0.47; Ru 0.00 0.00 -3.62"}, "saddle of the hop": {"energy_over_the_lowest_site_eV": 1.149, "place": "the site atop an atom", "nearest_neighbours_A": "1 Ru at 2.19", "height_over_the_clean_slab's_outermost_atom_A": 1.08, "most_displaced_atom_of_the_slab": "Pb, by 0.36 Å", "adatom's_Bader_charge_e": -0.12, "adatom's_Hirshfeld_moment_muB": 0.0, "change_in_the_work_function_eV": -0.14, "adatom's_rough_share_of_the_motion_along_the_path": 0.91, "atoms_around_the_adatom_A": "Ru 0.00 0.00 0.00; Ru 0.01 -0.01 -2.19; Pb 1.23 2.44 -0.79; Pb -1.50 -2.29 -0.78; Ru 2.61 0.11 -1.91; Ru 1.20 -2.33 -1.91; Ru -1.41 2.32 -1.94; Ru -2.71 0.06 -1.94"}, "saddle of the exchange": {"energy_over_the_lowest_site_eV": 1.393, "nearest_neighbours_A": "2 Ru at 2.29, 1 Pb at 2.62", "height_over_the_clean_slab's_outermost_atom_A": 0.45, "most_displaced_atom_of_the_slab": "Pb, by 1.68 Å, with its neighbours 1 Ru at 2.62, 1 Ru at 2.71, 1 Ru at 2.72 Å", "adatom's_Bader_charge_e": -0.09, "adatom's_Hirshfeld_moment_muB": 0.0, "change_in_the_work_function_eV": -0.04, "adatom's_rough_share_of_the_motion_along_the_path": 0.68, "atoms_around_the_adatom_A": "Ru 0.00 0.00 0.00; Ru 1.50 1.08 -1.35; Ru -1.50 1.08 -1.35; Pb 0.01 -2.54 0.65; Ru -2.42 -1.39 -1.30; Ru 2.43 -1.39 -1.30; Ru 0.00 3.32 -1.33; Ru -1.32 -0.57 -3.39; Ru 1.32 -0.57 -3.39; Ru 0.00 1.78 -3.40; Ru -1.37 -3.71 -1.38; Ru 1.38 -3.71 -1.38"}, "end of the exchange": {"energy_over_the_lowest_site_eV": -2.477, "nearest_neighbours_A": "1 Ru at 2.56, 2 Ru at 2.57, 2 Ru at 2.62, 2 Ru at 2.63, 1 Ru at 2.66, 1 Ru at 2.67, 1 Pb at 2.77", "height_over_the_clean_slab's_outermost_atom_A": -0.92, "most_displaced_atom_of_the_slab": "Pb, by 2.09 Å, with its neighbours 1 Ru at 2.77, 1 Ru at 2.83, 1 Ru at 2.84 Å", "place": "in the place of the atom that it pushed out", "adatom's_Bader_charge_e": -0.11, "adatom's_Hirshfeld_moment_muB": 0.0, "change_in_the_work_function_eV": -0.01, "atoms_around_the_adatom_A": "Ru 0.00 0.00 0.00; Ru 1.33 0.77 -2.05; Ru -0.02 -1.56 -2.04; Ru -1.37 0.76 -2.04; Ru 1.29 2.28 0.02; Ru 2.62 -0.02 0.02; Ru 1.30 -2.28 0.04; Ru -1.33 2.27 0.04; Ru -1.34 -2.30 0.04; Ru -2.67 -0.01 0.04; Pb -1.23 -0.70 2.38; Ru 2.68 -1.57 -2.02; Ru -0.02 3.10 -2.02; Ru -2.72 -1.57 -2.03; Ru -0.02 -0.01 -4.14"}}, "clean_surface": {"work_function_eV": {"PBEsol": 4.3, "r²SCAN+rVV10": 4.32, "RPBE": 4.0}, "largest_Hirshfeld_moment_of_an_atom_muB": {"PBEsol": 0.0, "r²SCAN+rVV10": 0.68, "RPBE": 0.0}}, "free_atom": {"moment_muB": {"PBEsol": 4.0, "r²SCAN+rVV10": 4.0, "RPBE": 4.0}}, "notes_on_the_results": {"doubts": ["The search met a structure in which the atom has gone beneath the surface, or displaced or reacted with its atoms, and which is 2.48 eV lower in PBEsol. So any barriers are those of a metastable adatom. In PBEsol that structure is the exchange's end.", "For the lowest site, the program warned in r²SCAN+rVV10 that it couldn't confirm the electronic state as the lowest.", "The clean slab is magnetic in r²SCAN+rVV10 (up to 0.68 μB on an atom), but not in PBEsol and RPBE. That magnetism may be an error of the functional, which its values then carry."]}, "run_times": ["r²SCAN+rVV10 relaxation of a bulk metal in the DFT code (2 atoms): 12 s on 8 vCPUs (AMD EPYC).", "r²SCAN+rVV10 relaxation of a clean slab (64 atoms): 846 s on 16 vCPUs (AMD EPYC).", "PBEsol relaxation of a bulk metal in the DFT code (2 atoms): 8 s on 8 vCPUs (AMD EPYC).", "PBEsol relaxation of a clean slab, 2 runs (64 atoms): 38 to 905 s each on 16 vCPUs (AMD EPYC, Intel Xeon).", "search for sites and paths on the learned potential PET-MAD-S v1.6.0 (65 atoms): 426 s on 8 vCPUs (AMD EPYC).", "PBEsol single points that steer the search in the DFT code, 9 runs (65 atoms): 64 to 257 s each on 16 vCPUs (AMD EPYC, Intel Xeon).", "search for sites and paths on the learned potential PET-OMAD-S v1.0.0, corrected to the DFT points so far, 3 runs (65 atoms): 155 to 263 s each on 8 vCPUs (AMD EPYC, Intel Xeon).", "PBEsol points that settle a minimum, and its search for lower states, in the DFT code, 2 runs (65 atoms): 232 to 489 s each on 16 vCPUs (AMD EPYC).", "PBEsol points that settle a saddle, and its search for lower states, in the DFT code, 3 runs (65 atoms): 618 to 1,006 s each on 16 vCPUs (AMD EPYC, Intel Xeon).", "PBEsol single point of a clean slab, with the search for lower states, in the DFT code (64 atoms): 310 s on 16 vCPUs (AMD EPYC).", "PBEsol states of a free atom in the DFT code (1 atoms): 14 s on 8 vCPUs (AMD EPYC).", "PBEsol single points for the adatom's vibrations in the DFT code, 2 runs (65 atoms): 112 to 160 s each on 16 vCPUs (AMD EPYC, Intel Xeon).", "r²SCAN+rVV10 single point of a clean slab, with the search for lower states, in the DFT code (64 atoms): 428 s on 16 vCPUs (Intel Xeon).", "r²SCAN+rVV10 states of a free atom in the DFT code (1 atoms): 40 s on 8 vCPUs (AMD EPYC).", "r²SCAN+rVV10 points that settle a minimum, and its search for lower states, in the DFT code (65 atoms): 1,491 s on 16 vCPUs (AMD EPYC).", "r²SCAN+rVV10 points that settle a saddle, and its search for lower states, in the DFT code, 3 runs (65 atoms): 510 to 1,788 s each on 16 vCPUs (AMD EPYC, Intel Xeon).", "RPBE relaxation of a bulk metal in the DFT code (2 atoms): 8 s on 8 vCPUs (AMD EPYC).", "RPBE relaxation of a clean slab, 2 runs (64 atoms): 53 to 246 s each on 16 vCPUs (AMD EPYC).", "RPBE single point of a clean slab, with the search for lower states, in the DFT code (64 atoms): 324 s on 16 vCPUs (Intel Xeon).", "RPBE states of a free atom in the DFT code (1 atoms): 16 s on 8 vCPUs (AMD EPYC).", "RPBE points that settle a minimum, and its search for lower states, in the DFT code (65 atoms): 283 s on 16 vCPUs (Intel Xeon).", "RPBE points that settle a saddle, and its search for lower states, in the DFT code, 3 runs (65 atoms): 453 to 2,015 s each on 16 vCPUs (AMD EPYC, Intel Xeon)."]}